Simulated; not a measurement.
{"formula": "Nb2Te3Se", "space_group": "P-6m2", "property": "electric field gradients and quadrupole couplings", "method": {"name": "r²SCAN+rVV10", "program": "dft", "known_error": "In our tests on 74 crystals, none a known magnet or with a U, 83 quadrupole couplings lay typically 10% from the measured ones, but small ones can be far off, and in four salts with nearly degenerate d orbitals Fe's Mössbauer splittings were mostly 1.6 to 3 times too large."}, "notes": ["The gradients are for atoms at rest. Vzz is the tensor's principal value of largest size. A coupling is the size of eQVzz/h, for the isotope's tabulated quadrupole moment Q (Stone, IAEA, INDC(NDS)-0833, 2021). A site's number counts its element's sites in the structure's order.", "Spin–orbit coupling is left out, which can move the gradients at and beside Te. In our tests it moved some heavy elements' by next to nothing, and Bi's in Bi₂Se₃ by over half.", "At Te1, Te2, Te3 and Se, a coarser mesh of k-points may change the gradient by up to a quarter, or by 0.04 × 10²¹ V/m² where it is small.", "The gradients are those of the magnetic state, whose order, uneven filling of the orbitals or slight distortion can give a site a gradient or an asymmetry that the structure's symmetry forbids. Where it makes a site's atoms differ, the largest is given. An NQR line leaves out the hyperfine field of that order, which would split it.", "The remaining notes are on the crystal's structure and ground state.", "r²SCAN+rVV10 can give a metal moments that are too large, or that the real one lacks, and can choose the wrong order."], "caution": "The crystal's structure or ground state is in some doubt; see the notes after the results.", "values": {"sites": {"Nb1": {"Vzz_1e21_V_per_m2": -7.82, "asymmetry": 0.0, "Vzz_axis": "along c", "isotope": "93Nb", "quadrupole_coupling_size_MHz": 60.5, "highest_NQR_line_MHz": 10.1}, "Nb2": {"Vzz_1e21_V_per_m2": -7.63, "asymmetry": 0.0, "Vzz_axis": "along c", "isotope": "93Nb", "quadrupole_coupling_size_MHz": 59.0, "highest_NQR_line_MHz": 9.84}, "Nb3": {"Vzz_1e21_V_per_m2": -7.8, "asymmetry": 0.0, "Vzz_axis": "along c", "isotope": "93Nb", "quadrupole_coupling_size_MHz": 60.4, "highest_NQR_line_MHz": 10.1}, "Te1": {"Vzz_1e21_V_per_m2": -12.3, "asymmetry": 0.0}, "Te2": {"Vzz_1e21_V_per_m2": -11.4, "asymmetry": 0.0}, "Te3": {"Vzz_1e21_V_per_m2": -11.5, "asymmetry": 0.0}, "Se": {"Vzz_1e21_V_per_m2": -8.0, "asymmetry": 0.0}}}, "structure": {"cell": {"a": 3.637, "c": 27.643}, "sites": [["Nb", "1a", 0, 0, 0], ["Nb", "1b", 0, 0, 0.5], ["Nb", "2h", "1/3", "2/3", 0.2434], ["Te", "2g", 0, 0, 0.1765], ["Te", "2g", 0, 0, 0.3103], ["Te", "2h", "1/3", "2/3", 0.4331], ["Se", "2h", "1/3", "2/3", 0.0585]], "relaxed_in": "r²SCAN+rVV10", "starting_structure": "a calculated one from the Alexandria database"}, "ground_state": {"method": "r²SCAN+rVV10", "program": "dft", "energy_above_hull_meV_per_atom": 27, "magnetic_order": "ferromagnetic", "kind_of_order_is_decided_in_this_method": false}, "notes_on_the_results": {"notes": ["By Löwdin's projections, Nb1's d orbitals hold 3.99 electrons, and dxy + dx²−y² − (dxz + dyz)/2 − dz² is −0.05, with z along the axis of Vzz; Nb2's d orbitals hold 4.30 electrons, and dxy + dx²−y² − (dxz + dyz)/2 − dz² is −0.08, with z along the axis of Vzz; Nb3's d orbitals hold 4.30 electrons, and dxy + dx²−y² − (dxz + dyz)/2 − dz² is −0.08, with z along the axis of Vzz. These counts move charge from anions to cations, so they compare only between sites with like neighbours, and to about 0.03 electron. A positive imbalance makes Vzz more positive, but uneven p orbitals, which aren't counted, often outweigh it.", "The remaining notes are on the crystal's structure and ground state.", "The magnetic order is undecided, since the lowest states are too close to rank with confidence."]}, "run_times": {"this_property": ["r²SCAN+rVV10 single point with electric field gradients, 2 runs (12 atoms, spin-polarised): 75 s (392 k-points) and 1.7 min (900 k-points) on 16 vCPUs (AMD EPYC).", "r²SCAN+rVV10 single point (12 atoms, 392 k-points, spin-polarised): 87 s on 16 vCPUs (AMD EPYC).", "Together these used 70 vCPU-minutes."]}}